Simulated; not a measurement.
{"formula": "C5H5CuIN3O2", "space_group": "P2_1/c", "property": "spin–orbit splittings at the band edges", "method": {"name": "r²SCAN with spin–orbit coupling", "program": "dft", "known_error": "In our tests on 11 semiconductors with no atom heavier than tellurium, r²SCAN's split-off energies were typically 5% under the measured ones (in Carrier and Wei, arXiv:cond-mat/0403409), while its gaps are usually too narrow, and its spin splittings have had only one test against measurement (Sakano et al., arXiv:1205.3005)."}, "notes": ["The bands, and so the gap, were made self-consistent with spin–orbit coupling, with no atom moved.", "The crystal has an inversion, which with time reversal keeps every level twofold, so no band's spins are split.", "The remaining notes are on the crystal's structure and ground state.", "r²SCAN+rVV10 puts Cu's and Ag's filled d levels too high, so such a compound's gap is typically 0.6 to 1.1 eV too narrow, and can close."], "caution": "The crystal's structure or ground state is in some doubt; see the notes after the results.", "structure": {"cell": {"a": 3.956, "b": 7.539, "c": 27.146, "beta": 87.62}, "sites": [["Cu", "4e", 0.2417, 0.0753, 0.4731], ["C", "4e", 0.0485, 0.2437, 0.8247], ["C", "4e", 0.0358, 0.0425, 0.6189], ["C", "4e", 0.1182, 0.6162, 0.1949], ["C", "4e", 0.1681, 0.2561, 0.8731], ["C", "4e", 0.1606, 0.0366, 0.6658], ["O", "4e", 0.3434, 0.1756, 0.1586], ["O", "4e", 0.478, 0.1735, 0.7232], ["N", "4e", 0.1261, 0.0935, 0.4007], ["N", "4e", 0.3249, 0.12, 0.8932], ["N", "4e", 0.3372, 0.1865, 0.6836], ["H", "4e", 0.0694, 0.1602, 0.5963], ["H", "4e", 0.0904, 0.1222, 0.8041], ["H", "4e", 0.2185, 0.6225, 0.2313], ["H", "4e", 0.3762, 0.0084, 0.8736], ["H", "4e", 0.4106, 0.1307, 0.9278], ["I", "4e", 0.2843, 0.7352, 0.489]], "relaxed_in": "r²SCAN+rVV10", "starting_structure": "a measured one from the Crystallography Open Database"}, "values": {"r²SCAN_gap_without_the_coupling_eV": 0.44, "r²SCAN_gap_with_the_coupling_eV": 0.38, "valence_top_at": "Γ", "conduction_bottom_at": "Γ", "valence_spin_splitting_meV": 0, "valence_spin_splitting_coefficient_α_eV_Å": 0, "conduction_spin_splitting_meV": 0, "conduction_spin_splitting_coefficient_α_eV_Å": 0}, "ground_state": {"method": "r²SCAN+rVV10", "program": "dft", "energy_above_hull_meV_per_atom": 340, "magnetic_order": "none"}, "notes_on_the_results": {"notes": ["Without the coupling, neither edge is a threefold level that lies clear of the other bands, so no split-off energy is given.", "The remaining notes are on the crystal's structure and ground state.", "Its volume ends 7% smaller than in the measured structure from which it began. The calculation leaves out thermal and zero-point expansion.", "The ground state's band edges weren't searched for again with spin–orbit coupling, so its gap with that may be too wide."]}, "run_times": {"this_property": ["r²SCAN single point, 2 runs (68 atoms): 10 s (18 k-points) and 23 s (56 k-points) on 16 vCPUs (AMD EPYC).", "r²SCAN single point with band energies, 2 runs (68 atoms, 28 k-points): 18 s (bands at 11 k-points) and 46 s (bands at 66 k-points) on 16 vCPUs (AMD EPYC).", "r²SCAN+SOC single point with band energies (68 atoms, 24 k-points, with a search for the band edges over many further k-points): 61 s on 16 vCPUs (AMD EPYC).", "Together these used 42 vCPU-minutes."]}}